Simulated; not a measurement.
{"formula": "V2O5", "space_group": "P2_1/m", "property": "point defect", "of": {"defect": "interstitial Li"}, "method": {"name": "r²SCAN+rVV10 supercell at one k-point, searched from several starting structures in PBEsol, corrected for its size, and set against HSE06's band edges", "program": "VASP 6.6.1, with our DFT code for the band edges and the permittivity, and pydefect 0.10.1 for the correction", "known_error": "This sort of defect wasn't checked systematically, but donors' levels deeper than 0.1 eV were 0.4 eV from measured ones on average, and anion vacancies' 0.6 eV; formation energies were 0.5 eV off for Schottky and Frenkel pairs, nearly all in halides, and a like calculation of neutral oxygen vacancies was 0.8 eV off."}, "notes": ["Charges from +1 to −1 were calculated, in a supercell of 84 atoms whose images lie 10.0 Å apart. There, at one mean-value k-point, away from Γ, VASP relaxed nine defect structures with PBEsol, and then, with r²SCAN+rVV10, the best at each charge that the defect held. A relaxation stops, often at its first step in the second functional, once it is predicted to gain under 4 meV more in the first or 8 meV in the second, and that gain is counted. One that runs out of steps may have up to 50 meV left. The size correction (after Kumagai and Oba) uses a static permittivity of 6 to 48 by axis.", "Only its likeliest places were calculated, so a lower one may have been missed. Only the nearest neighbours are listed, so longer bonds may be left out. In such a compound of V, HSE06's gap may be too wide as well as too narrow, and the levels' depths err with it. The edges' error also passes into the formation energies of charged states, and of those with a shallow or localised carrier.", "The remaining notes are on the crystal's structure and ground state.", "The measured crystal that matches it was made under high pressure, and may be only metastable at normal pressure.", "A real form can lie above another if it is made at high pressure or temperature. DFT can also misrank two forms, as r²SCAN puts rutile above anatase, and hcp Co above bcc.", "The gap in r²SCAN+rVV10 is typically 20 to 30% too narrow, by our tests."], "caution": "Some of these results are doubtful; see the notes after them.", "values": {"host_band_gap_eV": 2.89, "stable_charges": [1, 0], "further_charges_may_be_stable": true, "transition_levels": [{"charges": "+1/0", "above_valence_band_eV": null, "below_conduction_band_eV": null}], "formation_energy_with_fermi_level_at_valence_band_top_eV": {"+1": -2.06, "0": null}, "formation_energy_with_fermi_level_in_mid_gap_eV": -0.61, "growth_for_these_energies": {"chemical_potentials_from_elements_at_0_K_eV": {"Li": -3.8}, "in_equilibrium_with": ["solid V₃O₇ from the Materials Project", "solid LiV₃O₈ from the Materials Project"]}, "unpaired_electrons": {"+1": 0, "0": 1}}, "structure": {"cell": {"a": 6.261, "b": 3.537, "c": 7.043, "beta": 90.46}, "sites": [["V", "2e", 0.1953, 0.25, 0.4002], ["V", "2e", 0.742, 0.25, 0.2181], ["O", "2e", 0.0369, 0.25, 0.1983], ["O", "2e", 0.261, 0.25, 0.6958], ["O", "2e", 0.4397, 0.25, 0.3242], ["O", "2e", 0.6765, 0.25, 0.0038], ["O", "2e", 0.8542, 0.25, 0.5325]], "relaxed_in": "r²SCAN+rVV10", "starting_structure": "a measured one from the Crystallography Open Database"}, "ground_state": {"method": "r²SCAN+rVV10", "program": "our DFT code", "energy_above_hull_meV_per_atom": 16, "magnetic_order": "none"}, "notes_on_the_results": {"notes": ["Aligned by the mean electrostatic potential, HSE06's valence-band top lies 0.61 eV below r²SCAN+rVV10's, and its conduction-band bottom 0.52 eV above r²SCAN+rVV10's, whose gap is 1.76 eV with the supercell's settings. Unless it is said below, a deep level stays put while those edges move, so its depth changes by that edge's shift.", "It isn't known whether the defect can turn negative.", "At a charge of +1, it has 4 O at 1.89 to 1.97 Å. At a charge of 0 the defect has the localised electron. 42% of its orbital is on one V, with 30% in all on three more V nearby. The first V's 6 bonds to O, of 1.59 to 2.31 Å, lengthen by between 0.00 and 0.06 Å.", "By these energies the crystal can't form from O₂ at 1000 K and 1 bar (−1.10 eV for O), so the growth that needs the least of that gas is taken, whether or not it is the best. From its element at 0 K, whatever else that would form, it costs 3.80 eV less.", "These further numbers aren't settled. The distortion that traps the electron costs 0.46 eV, so that its light would peak at 2.29 eV.", "At a charge of 0 the electron is loosely trapped. In our tests such ones came out up to 1.1 eV deeper than in HSE06, so that charge's energy and levels aren't settled.", "These numbers aren't settled, and are only for information. With the Fermi level at the valence-band top, the formation energy came out at 0.69 eV at a charge of 0. A localised carrier's energy is from an orbital of the distorted cell without it, and moves with its band edge from r²SCAN to HSE06. Counted from the valence-band top, the runs put the level (+1/0) at 2.75 eV.", "With the Fermi level less than 2.06 eV above the valence-band top its energy is below zero, so it would form until it had pushed the Fermi level back.", "The remaining notes are on the crystal's structure and ground state.", "The crystal lies 16 meV per atom above another structure of this formula, one from our own calculations in space group P4/n."]}, "run_times": {"this_property": ["Our DFT code, r²SCAN single point, 2 runs (14 atoms): 8 s (60 k-points) and 17 s (252 k-points) on 4 vCPUs.", "Our DFT code, r²SCAN single point with band energies (14 atoms, 60 k-points, bands at 137 k-points): 7 s on 16 vCPUs (AMD EPYC).", "Our DFT code, r²SCAN single point with band energies, 4 runs (14 atoms): from 6 s (60 k-points, bands at 10 k-points) to 11 s (108 k-points, bands at 4 k-points) on 4 vCPUs, summing to 37 s.", "Our DFT code, HSE06 single point with band energies (14 atoms, 72 k-points, bands at 6 k-points): 93 s on 16 vCPUs (AMD EPYC).", "Our DFT code, r²SCAN DFPT Γ-point phonons, permittivity and Born charges with their ground state (14 atoms, 96 k-points, further k-points of its own for the field's response): 23 s on 16 vCPUs (AMD EPYC).", "pydefect, finite-size charge corrections, 13 runs: 2 to 3 s each on 4 vCPUs, summing to 30 s.", "Its runs, timed or not, include those on the perfect crystal, and any on an element, but not those behind its hull of competing phases."]}}